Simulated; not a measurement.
{"material": "amorphous SiO₂/largely crystalline HfO₂ with an oxide layer of 75% Be and 25% Ge", "family": "dipole layers between amorphous silica and largely crystalline hafnia", "design": {"dopant": "Be", "codopant": "Ge", "share": 25}, "added_cations_1e14_per_cm2": {"Be": 5.44, "Ge": 1.81}, "method": "Learned potentials made this structure. NEP89 quenched the two films, and PET-MAD relaxed them, and then, with every mass set to 25 u, melted the middle of the stack at 5000 K, held it at 3200 K for 4.5 ps, cooled it to 1400 K in 9 ps and then to 100 K, and relaxed it. r²SCAN at 500 eV (PAW, Γ point, dipole correction) then relaxed it for up to 12 steps, towards 0.12 eV/Å. Atoms tagged 0 stayed where the potentials put them, and those tagged 2 moved as one body. The undoped stacks' and crystalline oxides' values were calculated beforehand in the DFT code, with the same PAW files. A threshold shift is the vacuum step of a blank, which is the same stack with a layer of HfO₂, less this stack's.", "check_against_measurements": "This method missed its check: for six elements, differences between mean shifts were 0.32 V off, where 0.25 was allowed and predicting no change gives 0.44. That supports a large change's direction, and not its size. The other quantities are unchecked. No measured shift was compared for Be. No measured shift was compared for Ge.", "limits": "There is no silicon channel, gate metal or fixed charge, and the layer was put at the interface by hand. The potentials have no explicit long-range electrostatics. PET-MAD's energies favour large dipoles more than r²SCAN's do, so it probably exaggerates differences between layers. The slab's free faces can set its gap. The melt's height is fixed by an assumed volume for each oxide, which the added thickness mostly repeats.", "note": "This is one small glass. Its step scatters from glass to glass by 0.6 to 1.2 V, depending on the layer, so only the mean of many is a prediction. A state's shares are as the DFT code divides it among the atoms, and another division would give other shares.", "zero_of_the_shifts": "The blank only adds HfO₂ to HfO₂, which should shift nothing, yet its vacuum step lies 0.26 ± 0.05 V from that of the stack with no layer, for an unknown cause. So the zero of these shifts is unsure by about that much, and those from the blank were mostly more negative than the measured ones.", "threshold_shift_of_all_cells_V": {"mean": 0.095, "standard_error": 0.079, "cells": 124, "mean_from_the_stack_with_no_layer": 0.355}, "r2SCAN": {"vacuum_step_hafnia_less_silica_eV": -2.753, "slab_gap_eV": 3.508, "highest_filled_state_shares": {"O": 0.95, "Si": 0.01, "Hf": 0.03, "Be": 0.02, "Ge": 0.0}, "lowest_empty_state_shares": {"O": 0.41, "Si": 0.0, "Hf": 0.52, "Be": 0.01, "Ge": 0.06}, "threshold_shift_V": 1.458, "largest_force_left_eV_per_angstrom": 0.078, "dopants": {"Be": {"effective_coordination_number": 3.01, "oxygen_bond_angstrom": 1.547, "share_of_its_oxygens_on_Si": 0.47, "share_of_its_oxygens_on_Hf": 0.59}, "Ge": {"effective_coordination_number": 3.84, "oxygen_bond_angstrom": 1.762, "share_of_its_oxygens_on_Si": 0.5, "share_of_its_oxygens_on_Hf": 0.38}}, "Si_O_Si_bridges": 37, "oxygens_on_one_Si": 22, "O_O_bonds": 0}, "structure_from_the_learned_potentials": {"cell_angstrom": [10.5, 10.5, 28.0], "elements": "O O Si O O O O Si O O O Si O O O Si O Si Si O O O O O O O Si O Si Si O O O Si O O Si O Si O Si O O O O Si O O Si O Si O O O O Si O O Si O O Si Si O O Si Si O Si Si O O O O Hf O O O O O O O O O Hf Hf O Hf Hf O O Hf O Hf O O O Hf O Hf Hf O O O O O O Hf Hf O O O Hf Hf O O Hf O Hf O O Hf O O O Hf O O O O Hf Hf O Hf O O O Hf O O O O Hf Hf O O O O Be O Be Ge Be O O Be O O Be Ge O Be", "tags": "100010011000011001001011001001101010111110011001111100111000010011110011221211122212221211122112112121212221221112121211222212211112221121112121111111111111111111", "positions_angstrom": [[6.539, 9.153, 9.9], [10.329, 9.98, 5.505], [3.38, 1.358, 6.208], [6.757, 5.049, 8.402], [9.921, 3.512, 14.073], [6.169, 8.656, 5.705], [4.841, 9.188, 7.887], [7.679, 7.524, 16.258], [3.234, 7.053, 11.997], [3.032, 5.545, 5.28], [8.821, 7.913, 5.581], [7.364, 7.682, 6.248], [7.902, 3.769, 6.433], [8.754, 7.623, 10.258], [3.009, 2.186, 10.455], [0.332, 0.782, 6.324], [10.494, 8.426, 7.613], [4.068, 2.089, 9.274], [10.331, 9.633, 8.703], [9.469, 2.91, 8.429], [8.993, 4.22, 10.643], [4.723, 3.605, 9.029], [4.791, 6.205, 9.947], [5.055, 0.801, 9.64], [10.488, 4.592, 6.725], [1.016, 7.548, 5.314], [10.162, 3.532, 9.761], [3.54, 8.05, 5.942], [9.413, 3.357, 6.869], [4.514, 7.392, 11.064], [7.502, 2.796, 12.502], [0.295, 0.471, 7.927], [0.35, 2.446, 10.687], [10.304, 8.426, 5.983], [9.776, 0.893, 12.976], [1.853, 0.997, 5.888], [10.032, 8.104, 11.178], [1.617, 2.226, 12.954], [2.777, 3.305, 13.649], [8.211, 9.925, 14.603], [0.093, 2.08, 13.673], [9.912, 2.078, 6.001], [6.963, 6.157, 5.945], [6.375, 4.437, 10.923], [0.769, 4.643, 9.199], [3.625, 4.202, 6.046], [1.872, 6.428, 7.446], [0.453, 6.909, 11.834], [7.858, 8.559, 9.231], [4.084, 8.79, 10.32], [5.627, 4.843, 9.571], [0.391, 9.11, 10.169], [3.558, 1.579, 7.815], [3.666, 2.724, 5.357], [4.271, 2.803, 13.396], [5.086, 9.693, 9.414], [7.36, 5.948, 16.634], [4.324, 0.111, 5.741], [2.386, 6.914, 5.962], [5.187, 4.408, 6.414], [7.48, 7.823, 7.848], [9.577, 9.918, 13.686], [4.714, 9.126, 6.286], [2.556, 3.998, 7.27], [9.326, 8.89, 12.447], [0.981, 6.363, 15.767], [7.766, 4.172, 11.681], [0.305, 1.592, 15.256], [6.7, 4.818, 6.791], [1.29, 4.928, 7.681], [7.801, 7.302, 14.661], [8.749, 9.872, 8.922], [6.427, 5.768, 22.656], [1.177, 8.522, 20.895], [3.113, 3.333, 17.232], [1.168, 5.794, 20.704], [6.932, 1.565, 15.582], [6.539, 3.977, 14.925], [5.781, 7.646, 12.029], [4.68, 8.524, 20.883], [4.679, 0.549, 20.698], [6.427, 0.518, 22.651], [8.032, 5.35, 12.768], [2.924, 5.77, 22.65], [9.929, 9.642, 21.193], [8.175, 1.805, 22.288], [2.879, 4.653, 18.969], [8.176, 7.054, 22.285], [10.491, 3.539, 16.135], [6.584, 8.626, 16.719], [10.036, 5.679, 15.497], [4.677, 1.807, 22.282], [4.675, 3.273, 20.893], [4.747, 0.722, 18.465], [6.408, 7.166, 18.875], [9.926, 8.207, 22.72], [4.26, 7.447, 16.983], [6.461, 3.312, 16.873], [6.424, 8.209, 22.707], [4.647, 6.125, 18.493], [4.676, 7.059, 22.277], [10.081, 9.724, 19.075], [6.424, 2.959, 22.717], [6.611, 4.534, 18.911], [1.172, 3.27, 20.892], [9.924, 5.765, 22.656], [8.182, 8.519, 20.895], [1.107, 0.967, 18.656], [9.922, 4.389, 21.185], [9.923, 2.957, 22.713], [5.079, 8.625, 14.657], [1.116, 2.705, 17.533], [8.041, 5.868, 18.605], [2.923, 4.39, 21.185], [6.749, 1.834, 18.472], [2.93, 8.208, 22.706], [2.738, 8.743, 17.541], [9.93, 0.516, 22.664], [8.148, 5.125, 14.668], [2.846, 7.233, 18.983], [2.924, 2.958, 22.712], [2.93, 9.641, 21.182], [8.182, 0.543, 20.707], [4.678, 5.794, 20.7], [9.944, 5.205, 18.9], [1.175, 1.805, 22.284], [2.931, 0.517, 22.649], [4.735, 4.648, 17.133], [4.332, 9.913, 16.991], [6.322, 9.849, 19.088], [6.466, 8.842, 13.441], [6.426, 4.39, 21.187], [8.173, 3.266, 20.893], [1.173, 7.056, 22.284], [9.748, 1.878, 18.947], [3.047, 1.873, 18.732], [8.174, 5.793, 20.703], [1.34, 5.951, 18.644], [2.246, 4.652, 12.868], [0.333, 9.574, 14.616], [1.172, 0.547, 20.703], [4.746, 2.158, 16.942], [6.433, 9.642, 21.182], [6.138, 2.065, 13.704], [2.439, 3.305, 15.232], [1.385, 10.31, 16.981], [6.09, 0.235, 13.038], [1.738, 6.833, 14.442], [1.726, 2.234, 11.18], [8.606, 3.66, 16.663], [6.438, 8.588, 18.289], [8.268, 1.017, 18.819], [7.798, 0.336, 15.848], [1.547, 5.083, 16.716], [8.836, 7.8, 17.424], [0.745, 0.118, 15.626], [8.495, 0.013, 17.282], [1.106, 7.44, 17.0], [9.29, 9.25, 17.869], [1.872, 6.358, 12.733], [2.879, 9.926, 19.115], [5.056, 8.653, 16.166]]}, "structure_after_r2SCAN": {"cell_angstrom": [10.5, 10.5, 28.0], "elements": "O O Si O O O O Si O O O Si O O O Si O Si Si O O O O O O O Si O Si Si O O O Si O O Si O Si O Si O O O O Si O O Si O Si O O O O Si O O Si O O Si Si O O Si Si O Si Si O O O O Hf O O O O O O O O O Hf Hf O Hf Hf O O Hf O Hf O O O Hf O Hf Hf O O O O O O Hf Hf O O O Hf Hf O O Hf O Hf O O Hf O O O Hf O O O O Hf Hf O Hf O O O Hf O O O O Hf Hf O O O O Be O Be Ge Be O O Be O O Be Ge O Be", "tags": "100010011000011001001011001001101010111110011001111100111000010011110011221211122212221211122112112121212221221112121211222212211112221121112121111111111111111111", "positions_angstrom": [[6.55, 9.197, 9.893], [10.329, 9.98, 5.505], [3.38, 1.358, 6.208], [6.757, 5.049, 8.402], [9.951, 3.584, 13.904], [6.169, 8.656, 5.705], [4.841, 9.188, 7.887], [7.748, 7.625, 16.02], [3.253, 7.044, 11.872], [3.032, 5.545, 5.28], [8.821, 7.913, 5.581], [7.364, 7.682, 6.248], [7.902, 3.769, 6.433], [8.744, 7.61, 10.211], [2.952, 2.186, 10.392], [0.332, 0.782, 6.324], [10.494, 8.426, 7.613], [4.06, 2.103, 9.257], [10.331, 9.633, 8.703], [9.469, 2.91, 8.429], [8.944, 4.363, 10.487], [4.723, 3.605, 9.029], [4.75, 6.248, 9.798], [5.064, 0.836, 9.636], [10.488, 4.592, 6.725], [1.016, 7.548, 5.314], [10.139, 3.59, 9.734], [3.54, 8.05, 5.942], [9.413, 3.357, 6.869], [4.521, 7.408, 10.944], [7.588, 2.874, 12.358], [0.295, 0.471, 7.927], [0.275, 2.55, 10.753], [10.304, 8.426, 5.983], [9.781, 0.92, 12.836], [1.853, 0.997, 5.888], [10.041, 8.065, 11.097], [1.645, 2.2, 12.85], [2.823, 3.279, 13.479], [8.249, 9.953, 14.455], [0.089, 2.131, 13.503], [9.912, 2.078, 6.001], [6.963, 6.157, 5.945], [6.303, 4.522, 10.915], [0.79, 4.653, 9.2], [3.625, 4.202, 6.046], [1.872, 6.428, 7.446], [0.448, 6.848, 11.711], [7.853, 8.574, 9.212], [4.084, 8.845, 10.298], [5.593, 4.873, 9.525], [0.414, 9.095, 10.145], [3.558, 1.579, 7.815], [3.666, 2.724, 5.357], [4.315, 2.773, 13.234], [5.098, 9.732, 9.393], [7.386, 6.059, 16.402], [4.324, 0.111, 5.741], [2.386, 6.914, 5.962], [5.187, 4.408, 6.414], [7.48, 7.823, 7.848], [9.612, 9.946, 13.547], [4.714, 9.126, 6.286], [2.556, 3.998, 7.27], [9.349, 8.873, 12.358], [1.021, 6.432, 15.564], [7.755, 4.273, 11.55], [0.286, 1.662, 15.104], [6.7, 4.818, 6.791], [1.29, 4.928, 7.681], [7.86, 7.382, 14.432], [8.755, 9.882, 8.93], [6.518, 5.845, 22.403], [1.268, 8.599, 20.642], [3.184, 3.401, 17.015], [1.26, 5.871, 20.451], [7.004, 1.621, 15.381], [6.588, 4.038, 14.726], [5.814, 7.597, 11.885], [4.772, 8.6, 20.631], [4.77, 0.625, 20.446], [6.518, 0.594, 22.398], [8.059, 5.464, 12.606], [3.016, 5.846, 22.397], [10.021, 9.718, 20.94], [8.266, 1.882, 22.035], [2.962, 4.738, 18.733], [8.267, 7.13, 22.033], [10.525, 3.618, 15.97], [6.659, 8.723, 16.49], [10.071, 5.755, 15.323], [4.768, 1.883, 22.029], [4.767, 3.349, 20.64], [4.819, 0.792, 18.21], [6.514, 7.243, 18.645], [10.018, 8.283, 22.467], [4.367, 7.532, 16.754], [6.508, 3.384, 16.646], [6.516, 8.286, 22.454], [4.751, 6.202, 18.245], [4.768, 7.135, 22.024], [10.175, 9.786, 18.834], [6.516, 3.036, 22.464], [6.665, 4.624, 18.68], [1.264, 3.346, 20.64], [10.015, 5.841, 22.403], [8.274, 8.595, 20.642], [1.186, 1.055, 18.415], [10.013, 4.465, 20.933], [10.014, 3.034, 22.46], [5.162, 8.689, 14.42], [1.187, 2.807, 17.348], [8.134, 5.905, 18.333], [3.014, 4.467, 20.933], [6.809, 1.908, 18.257], [3.021, 8.285, 22.454], [2.829, 8.821, 17.299], [10.021, 0.593, 22.412], [8.185, 5.198, 14.479], [2.94, 7.32, 18.746], [3.015, 3.035, 22.46], [3.021, 9.718, 20.929], [8.273, 0.62, 20.455], [4.769, 5.87, 20.447], [10.042, 5.279, 18.668], [1.266, 1.882, 22.032], [3.022, 0.594, 22.396], [4.798, 4.72, 16.897], [4.411, 9.998, 16.734], [6.411, 9.923, 18.842], [6.548, 8.867, 13.2], [6.518, 4.467, 20.934], [8.264, 3.342, 20.64], [1.265, 7.132, 22.031], [9.816, 1.948, 18.701], [3.125, 1.945, 18.51], [8.265, 5.87, 20.451], [1.437, 6.039, 18.406], [2.296, 4.615, 12.686], [0.377, 9.626, 14.471], [1.263, 0.624, 20.451], [4.807, 2.222, 16.709], [6.524, 9.718, 20.929], [6.209, 2.084, 13.503], [2.485, 3.322, 15.057], [1.483, 10.403, 16.759], [6.201, 0.277, 12.809], [1.786, 6.841, 14.237], [1.682, 2.253, 11.118], [8.636, 3.786, 16.526], [6.53, 8.656, 18.051], [8.331, 1.089, 18.577], [7.847, 0.383, 15.652], [1.608, 5.154, 16.489], [8.915, 7.883, 17.178], [0.795, 0.204, 15.432], [8.57, 0.084, 17.066], [1.177, 7.521, 16.778], [9.384, 9.325, 17.621], [1.898, 6.312, 12.55], [2.982, 9.998, 18.87], [5.14, 8.741, 15.922]]}, "run_times": ["melt and quench of 2 cells with the learned potential PET-MAD, 64 runs (162 atoms): 2,275 to 5,627 s each on 4 vCPUs (AMD EPYC, Intel Xeon).", "r²SCAN relaxation, 128 runs (162 atoms): 109 to 960 s each on 16 vCPUs (AMD EPYC, Intel Xeon).", "HSE06 single point, 4 runs (162 atoms): 334 to 816 s each on 16 vCPUs (AMD EPYC, Intel Xeon)."]}